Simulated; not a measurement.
{"formula": "CuF2", "space_group": "C2/m", "property": "magnetic ground state among collinear orders", "method": {"name": "r²SCAN", "program": "dft", "known_error": "On insulators without a U in our tests, it told rightly whether a magnet has a net moment or is an antiferromagnet in 124 of 135, missed measured ordered moments by 0.4 μB on average, and gave an order to 9 of 22 that really have none. Its competing phases and elements may have used any of our builds. Put on one zero, their energies agreed within 0.13 meV per atom in nine of ten, but about one magnetic run in fifty ended in another state."}, "notes": ["The moments are spins alone, and a site's is that within a sphere whose radius is about 0.4 of its atom's shortest bond.", "A label such as Cu1 counts that element's sites, in the structure's order."], "caution": "Some of these results are doubtful; see the notes after them.", "values": {"magnetic_order": "antiferromagnetic", "kind_of_order_is_decided_in_this_method": true, "net_moment_μB_per_formula_unit": 0.0, "site_moments_μB": {"Cu1": [0.74, -0.74], "Cu2": [0.75, -0.75]}, "list_of_orders": [{"order": "parallel spins", "energy_meV_per_magnetic_atom": 0}, {"order": "spins opposed in 1/3 of the Cu–Cu pairs at 2.93 Å and 1/3 at 3.67 Å", "energy_meV_per_magnetic_atom": 29}, {"order": "spins opposed in 2/3 of the Cu–Cu pairs at 2.93 Å and 1/3 at 3.67 Å", "energy_meV_per_magnetic_atom": 34}, {"order": "spins opposed in none of the Cu–Cu pairs at 2.93 Å and half at 3.67 Å", "energy_meV_per_magnetic_atom": 41}, {"order": "spins opposed in all of the Cu–Cu pairs at 2.93 Å and half at 3.67 Å", "energy_meV_per_magnetic_atom": 68}, {"order": "the ground state's order (spins opposed in 2/3 of the Cu–Cu pairs at 2.93 Å and 2/3 at 3.67 Å)", "energy_meV_per_magnetic_atom": 74}]}, "structure": {"cell": {"a": 4.874, "b": 9.337, "c": 4.423, "beta": 90.06}, "sites": [["Cu", "2a", 0, 0, 0], ["Cu", "4h", 0, 0.3374, 0.5], ["F", "4i", 0.3134, 0, 0.7514], ["F", "8j", 0.184, 0.1657, 0.2601]], "relaxed_in": "r²SCAN", "starting_structure": "a calculated one from the Alexandria database"}, "ground_state": {"method": "r²SCAN", "program": "dft", "energy_above_hull_meV_per_atom": 57}, "notes_on_the_results": {"notes": ["By their coarse meshes of k-points, the list's energies can be several meV off.", "The crystal's relaxation began in space group P-31m with 9 atoms in the primitive cell, and didn't keep that symmetry.", "The crystal lies 57 meV per atom above another structure of this formula, a measured one (COD 1533167) in space group P2_1/c.", "Spins are opposed in all of the Cu2–Cu2 pairs at 2.93 Å and in none at 3.04 Å. The spins form alternating (100) layers, 2.4 Å apart.", "This is the lowest state found from 15 collinear starts. The list's distances and energies, per Cu, are from rougher runs with fewer k-points, on the structure to which parallel spins first relaxed. With the two compared states relaxed and with the full k-points, this state lies 4.7 meV per Cu below parallel spins. The list leaves out further states, from +55 up.", "This order ends lower than in the list, after a relaxation that strains the crystal by up to 6.1% and shifts atoms by up to 0.10 Å.", "The starting structure's symmetry leaves electrons in a partly filled degenerate level, which this order's lower symmetry splits. Parallel spins weren't found with the same distortion, so the small difference between the two may hold more than a coupling of the spins.", "Without a U, the gap in r²SCAN of a compound with moments on an open d shell can be several times too narrow."]}}